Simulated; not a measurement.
{"formula": "ScInS3", "space_group": "P2_1/m", "property": "Bader charges", "method": {"name": "r²SCAN+rVV10, with Bader's analysis of the density", "program": "our DFT code", "known_error": "In our tests on over 100 crystals, our DFT code's and VASP's mean charges of an element differed by 0.01 e in the median, and by about 0.3 e at most, in perchlorates, where our DFT code's match a calculation with all the electrons."}, "notes": ["Sites are numbered by element in the order of the structure's list, and are given only where an element's atoms differ by 0.05 e or more.", "A Bader charge is not an oxidation state: in a salt it's usually smaller, and in an alloy it also counts how the atoms share the space.", "Our own script averages the atoms' charges, and gives any maximum of the density on a bond between two like atoms of a non-metal or metalloid to those atoms.", "The remaining notes are on the crystal's structure and ground state.", "The gap in r²SCAN+rVV10 is typically 20 to 30% too narrow, by our tests."], "caution": "The crystal's structure or ground state is in some doubt; see the notes after the results.", "structure": {"cell": {"a": 6.499, "b": 3.853, "c": 9.941, "beta": 99.94}, "sites": [["Sc", "2e", 0.0118, 0.25, 0.1623], ["In", "2e", 0.5109, 0.25, 0.702], ["S", "2e", 0.1509, 0.25, 0.7251], ["S", "2e", 0.3126, 0.25, 0.3809], ["S", "2e", 0.7738, 0.25, 0.9316]], "relaxed_in": "r²SCAN+rVV10", "starting_structure": "a calculated one from the Alexandria database"}, "values": {"mean_charges_e": {"Sc": 1.89, "In": 1.38, "S": -1.09}, "charges_of_unlike_sites_e": {"S1": -1.08, "S2": -0.97, "S3": -1.22}, "mean_basin_volumes_Å3": {"Sc": 10.2, "In": 18.1, "S": 31.2}}, "ground_state": {"method": "r²SCAN+rVV10", "program": "our DFT code", "energy_above_hull_meV_per_atom": 77, "magnetic_order": "none"}, "notes_on_the_results": {"notes": ["The remaining notes are on the crystal's structure and ground state.", "Another structure of this formula, one from Alexandria in space group Cmc2_1, lies 24 meV per atom below the crystal."]}, "run_times": {"this_property": ["Our DFT code, r²SCAN+rVV10 single point with Bader charges (10 atoms, 168 k-points): 9 s on 16 vCPUs (Intel Xeon)."]}}